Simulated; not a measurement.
{"formula": "CuFeCrSe4", "space_group": "P4_122", "property": "relaxed structure and formation energy", "method": {"name": "r²SCAN", "program": "dft", "known_error": "On magnetic metals in our tests, it missed measured formation enthalpies by 0.08 eV per atom and volumes by 2% on average. Its competing phases and elements may have used any of our builds. Put on one zero, their energies agreed within 0.13 meV per atom in nine of ten, but about one magnetic run in fifty ended in another state."}, "notes": ["A learned potential took the relaxation's first steps, and DFT finished it. No distortion of lower symmetry was looked for, except any that an order of spins or orbitals brings, so the crystal may be unstable against one.", "The hull is built from a list of measured and predicted phases of these elements, in the same method. Most of those were relaxed by a learned potential and then loosely by DFT, which in a few left the potential's cell as it was.", "In our tests the cohesive energies of 22 transition metals missed by 0.4 eV per atom on average, and a compound carries its elements' errors in proportion.", "The states at the Fermi level are averaged over about 0.1 eV.", "A label such as Se1 counts that element's sites, in the structure's order.", "Our list of phases has no other structure of this formula, so none was compared.", "Without a U, r²SCAN can turn an insulating sulfide or selenide with moments into a metal, as r²SCAN did GaV₄S₈ in our tests, though most such metals had no gap in HSE06 either.", "r²SCAN can give a metal moments that are too large, or that the real one lacks, and can choose the wrong order."], "caution": "Some of these results are doubtful; see the notes after them.", "structure": {"cell": {"a": 7.278, "c": 10.279}, "sites": [["Cu", "4c", 0.246, 0.246, 0.375], ["Fe", "4a", 0, 0.2509, 0], ["Cr", "4b", 0.5, 0.2489, 0], ["Se", "8d", 0.016, 0.244, 0.7616], ["Se", "8d", 0.2456, 0.4835, 0.9951]], "relaxed_in": "r²SCAN", "before_relaxation": {"source": "a calculated one from the Open Quantum Materials Database", "space_group": "P4_122", "cell": {"a": 7.233, "c": 10.215}, "sites": [["Cu", "4c", 0.2437, 0.2437, 0.375], ["Fe", "4a", 0, 0.2499, 0], ["Cr", "4b", 0.5, 0.2503, 0], ["Se", "8d", 0.0201, 0.2429, 0.7632], ["Se", "8d", 0.2439, 0.483, 0.9947]]}}, "values": {"formation_energy_eV_per_atom": -0.494, "energy_above_hull_meV_per_atom": 41, "cohesive_energy_eV_per_atom": 3.66, "band_gap_eV": 0.0, "states_at_fermi_level_per_eV_per_atom": 0.21, "unenhanced_sommerfeld_coefficient_mJ_per_K2_per_mol_of_atoms": 0.5, "density_g_per_cm3": 5.94, "volume_Å3_per_atom": 19.45, "magnetic_order": "antiferromagnetic", "kind_of_order_is_decided_in_this_method": false, "net_moment_μB_per_formula_unit": 0.0, "dimensions_of_bonding": 3, "is_polar": false, "nearest_neighbours_Å": {"Cu–Se": 2.37, "Fe–Se": 2.45, "Cr–Se": 2.52}, "neighbours": {"Cu": "4 Se (2 at 2.37 and 2 at 2.38 Å) [CuSe₄ tetrahedron]", "Fe": "6 Se (2 at 2.45, 2 at 2.46 and 2 at 2.47 Å) [FeSe₆ octahedron, angles 84 to 94°]", "Cr": "6 Se at 2.52 Å [CrSe₆ octahedron, angles 85 to 96°]", "Se1": "1 Cu at 2.37 Å, 2 Fe at 2.45 and 2.47 Å and 1 Cr at 2.52 Å", "Se2": "1 Cu at 2.38 Å, 1 Fe at 2.46 Å and 2 Cr at 2.52 Å"}, "shortest_distances_of_other_pairs_Å": {"Fe–Cr": 3.63, "Fe–Fe": 3.64, "Cr–Cr": 3.64}, "lowest_mixture_of_other_formulas": [{"formula": "CuCr2Se4", "space_group": "Fd-3m", "share_of_atoms": 0.5, "formation_energy_eV_per_atom": -0.709, "structure_is_from": "the Materials Project"}, {"formula": "CuFeSe2", "space_group": "P-42m", "share_of_atoms": 0.286, "formation_energy_eV_per_atom": -0.389, "structure_is_from": "our own calculations"}, {"formula": "Fe4Se5", "space_group": "P4/n", "share_of_atoms": 0.161, "formation_energy_eV_per_atom": -0.429, "structure_is_from": "our own calculations"}, {"formula": "Se", "share_of_atoms": 0.054}], "energy_above_that_mixture_meV_per_atom": 41}, "notes_on_the_results": {"notes": ["Through its 4 Se, Cu shares corners with 6 Fe and 6 Cr. Through its 6 Se, Fe shares edges with 2 Fe and 4 Cr, and corners with 6 Cu. Through its 6 Se, Cr shares edges with 4 Fe and 2 Cr, and corners with 6 Cu.", "The formation energy is relative to fcc Cu, ferromagnetic bcc Fe, antiferromagnetic bcc Cr and trigonal Se.", "The magnetic order is undecided, since the lowest states are too close to rank with confidence.", "In its magnetic order, a distortion shifts atoms by up to 0.02 Å, which is averaged out in the structure that is given. Before that averaging, half of Fe has 6 Se (1 at 2.45, 3 at 2.46 and 2 at 2.47 Å) and half has 6 Se at 2.45 to 2.48 Å."]}, "run_times": {"relaxation_and_ground_state": ["The learned potential PET-OMat, first guess at the structure, which DFT may not use (28 atoms): 12 s on 4 vCPUs (AMD EPYC).", "r²SCAN single point (28 atoms, 36 k-points, spin-polarised): 97 s on 4 vCPUs (AMD EPYC).", "r²SCAN single point, 52 runs: from 19 s (28 atoms, 96 k-points, light settings) to 5.8 min (56 atoms, 96 k-points, spin-polarised) on 16 vCPUs, summing to 1.7 h.", "r²SCAN relaxation, 5 runs (spin-polarised): from 79 s to 2.3 min (both of those: 28 atoms, 72 k-points, 4 steps) on 16 vCPUs, summing to 9.7 min.", "r²SCAN single point with band energies (56 atoms, 96 k-points, bands at 102 k-points, spin-polarised): 12 min on 16 vCPUs (AMD EPYC).", "Together these used 33 vCPU-hours."]}}